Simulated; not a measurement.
{"formula": "NaPuVBr6", "space_group": "P-31c", "property": "relaxed structure and formation energy", "method": {"name": "r²SCAN+U+rVV10 (U = 1 eV on V)", "program": "dft", "known_error": "On oxides and halides with a U in our tests, it missed measured formation enthalpies by 0.03 eV per atom and volumes by 2% on average."}, "notes": ["A learned potential took the relaxation's first steps, and DFT finished it. No distortion of lower symmetry was looked for, except any that an order of spins or orbitals brings, so the crystal may be unstable against one.", "The values with spin–orbit coupling rest on a further run, with no atom moved and the spins started along c. All the others leave it out. With Pa to Cm we haven't tested the coupling's effect on the formation energy against measurement, and it can differ much between functionals and between programs.", "The hull is built from a list of measured and predicted phases of these elements, in the same method. Most of those were relaxed by a learned potential and then loosely by DFT, which in a few left the potential's cell as it was.", "The energies of the metals with a U, and of O₂, F₂ and Cl₂, each have a shift that is fitted to measured formation enthalpies.", "The density takes Pu's mass number as 244.", "Our list of phases has no other structure of this formula, so none was compared.", "A partly filled 5f shell has several states in r²SCAN, and a calculation can end in one that is up to 0.1 eV per atom above the lowest, with another gap and another ranking of the magnetic orders.", "The moments on plutonium are the spins alone, without the orbital moment, which opposes the spin and is usually as large or larger. The real moments on plutonium, and their order, may be quite different, or they may vanish. With five 5f electrons plutonium's real moment is about 1 μB at most, and with six it is zero, so a larger spin here doesn't mean a larger real moment.", "Plutonium has no stable isotope, so this crystal is radioactive.", "With spin–orbit coupling a gap in r²SCAN+U+rVV10 is usually too narrow, so it needn't be nearer the real one than the gap without.", "r²SCAN+U+rVV10 can choose the wrong magnetic order, or give one to a crystal that really has none."], "caution": "Some of these results are doubtful; see the notes after them.", "structure": {"cell": {"a": 6.988, "c": 12.836}, "sites": [["Na", "2b", 0, 0, 0], ["Pu", "2c", "1/3", "2/3", 0.25], ["V", "2d", "2/3", "1/3", 0.25], ["Br", "12i", 0.0242, 0.3613, 0.628]], "relaxed_in": "r²SCAN+U+rVV10 (U = 1 eV on V)", "before_relaxation": {"source": "a calculated one from the Alexandria database", "space_group": "P-31c", "cell": {"a": 7.008, "c": 13.453}, "sites": [["Na", "2b", 0, 0, 0], ["Pu", "2c", "1/3", "2/3", 0.25], ["V", "2d", "2/3", "1/3", 0.25], ["Br", "12i", 0.0298, 0.3676, 0.6327]]}}, "values": {"formation_energy_eV_per_atom": -1.631, "energy_above_hull_meV_per_atom": 33, "band_gap_eV": 1.1, "gap_is_direct": true, "least_direct_gap_eV": 1.1, "density_g_per_cm3": 4.88, "volume_Å3_per_atom": 30.16, "magnetic_order": "ferromagnetic", "kind_of_order_is_decided_in_this_method": false, "net_moment_μB_per_formula_unit": 8.0, "formation_energy_with_spin_orbit_eV_per_atom": -1.616, "band_gap_with_spin_orbit_eV": 0.95, "dimensions_of_bonding": 3, "is_polar": false, "nearest_neighbours_Å": {"V–Br": 2.66, "Pu–Br": 2.87, "Na–Br": 2.95}, "neighbours": {"Na": "6 Br at 2.95 Å [NaBr₆ octahedron]", "Pu": "6 Br at 2.87 Å [PuBr₆ octahedron, angles 82 to 93°]", "V": "6 Br at 2.66 Å [VBr₆ octahedron]", "Br": "1 V at 2.66 Å, 1 Pu at 2.87 Å and 1 Na at 2.95 Å"}, "lowest_mixture_of_other_formulas": [{"formula": "PuBr3", "space_group": "C2/m", "share_of_atoms": 0.444, "formation_energy_eV_per_atom": -1.936, "structure_is_from": "the Materials Project"}, {"formula": "VBr2", "space_group": "P-3m1", "share_of_atoms": 0.333, "formation_energy_eV_per_atom": -1.209, "structure_is_from": "the Materials Project"}, {"formula": "NaBr", "space_group": "Fm-3m", "share_of_atoms": 0.222, "formation_energy_eV_per_atom": -1.8, "structure_is_from": "the Materials Project"}], "energy_above_that_mixture_meV_per_atom": 33}, "notes_on_the_results": {"notes": ["Through its 6 Br, Na shares corners with 6 Pu and 6 V. Through its 6 Br, Pu shares edges with 3 V, and corners with 6 Na. Through its 6 Br, V shares edges with 3 Pu, and corners with 6 Na.", "The formation energy is relative to bcc Na, distorted δ-Pu (not its usual form, antiferromagnetic in r²SCAN+rVV10, unlike the real metal), V's fitted energy and solid Br₂.", "The magnetic order is undecided, since the lowest states are too close to rank with confidence.", "A distortion to a lower symmetry strains the crystal by up to 0.2% and shifts atoms by up to 0.01 Å, which is averaged out in the structure that is given. Before that averaging, Pu has 6 Br (4 at 2.86 and 2 at 2.89 Å).", "Occupations of the d shells' natural orbitals, out of 1 for each spin, with U = 1 eV on V: V, majority 0.98 × 3, 0.17 × 2 and minority 0.13 × 2, 0.03 × 3.", "The band gap is direct, at M. Both edges of the gap belong to the majority spin. The conduction bands are as low at a point near k = (0.39, −0.06, 0.11), to within 0.01 eV. r²SCAN puts the filled 5f levels of plutonium too high and the empty ones too low, so the real gap may be much wider than r²SCAN's, as it was by 1.5 to 2 eV in our tests of three dioxides. Here k is in the reciprocal axes of the conventional cell."]}, "run_times": {"relaxation_and_ground_state": ["The learned potential PET-OMat, first guess at the structure, which DFT may not use (18 atoms): 13 s on 4 vCPUs (Intel Xeon).", "r²SCAN+U+rVV10 single point (18 atoms, 32 k-points, spin-polarised): 2.7 min on 4 vCPUs (Intel Xeon).", "r²SCAN+U+rVV10 single point, 25 runs (spin-polarised): from 27 s (18 atoms, 48 k-points, light settings) to 30 min (36 atoms, 45 k-points) on 16 vCPUs (Intel Xeon), summing to 2.2 h.", "r²SCAN+U+rVV10 single point (36 atoms, 45 k-points, spin-polarised): 21 min on 32 vCPUs (Intel Xeon).", "r²SCAN+U+rVV10 relaxation, 2 runs (spin-polarised): 2.7 min (18 atoms, 48 k-points, 6 steps) and 7.9 min (36 atoms, 8 k-points, 5 steps) on 16 vCPUs (Intel Xeon).", "r²SCAN+U+rVV10 single point with band energies, 3 runs (18 atoms, spin-polarised): from 2.8 min (18 k-points, bands at 13 k-points) to 9.8 min (75 k-points, bands at 49 k-points) on 16 vCPUs (Intel Xeon), summing to 21 min.", "r²SCAN+U+rVV10+SOC single point with band energies, 2 runs (18 atoms, 18 k-points): 8.4 min (bands at 13 k-points) and 28 min (with a search for the band edges over many further k-points) on 16 vCPUs (Intel Xeon).", "Together these used 65 vCPU-hours."]}}